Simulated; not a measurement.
{"formula": "C2H8BiGeNS4", "space_group": "P2_1", "property": "electric field gradients and quadrupole couplings", "method": {"name": "r²SCAN+rVV10", "program": "dft", "known_error": "In our tests on 74 crystals, 83 quadrupole couplings of various elements lay typically 10% from the measured ones, and within 25% four times in five, though small ones can be far off."}, "notes": ["The gradients are for atoms at rest. Vzz is the tensor's principal value of largest size. A coupling is the size of eQVzz/h, for the isotope's tabulated quadrupole moment Q (Stone, IAEA, INDC(NDS)-0833, 2021, and for Bi arXiv:2503.19488). A site's number counts its element's sites in the structure's order. The gradients are calculated with harder PAW data than usual, which can change the gradients at elements other than Bi by about a tenth.", "Spin–orbit coupling is left out, which can move the gradients at and beside Bi. In our tests it moved some heavy elements' by next to nothing, and Bi's in Bi₂Se₃ by over half.", "Our tests had no ²H, and no ¹⁴N in a molecule. Where water or a CH₃, NH₃ or NH₄ group turns, a measured coupling is an average, and can be far smaller.", "The remaining notes are on the crystal's structure and ground state.", "Without spin–orbit coupling, the gap in r²SCAN+rVV10 of a compound of Pb, Bi or Po can be far wider than the real one, as it is in PbTe and Bi₂Te₃.", "With spin–orbit coupling a gap in r²SCAN+rVV10 is usually too narrow, so it needn't be nearer the real one than the gap without."], "caution": "Some of these results are doubtful; see the notes after them.", "structure": {"cell": {"a": 6.663, "b": 6.853, "c": 10.616, "beta": 106.26}, "sites": [["N", "2a", 0.1873, -0.0084, 0.3591], ["H", "2a", -0.0143, 0.1968, 0.4054], ["H", "2a", 0.033, 0.4556, 0.5349], ["H", "2a", 0.1404, 0.5113, 0.7052], ["H", "2a", 0.1743, 0.8492, 0.3222], ["H", "2a", 0.2176, 0.0811, 0.2882], ["H", "2a", 0.3656, 0.1456, 0.5241], ["H", "2a", 0.3506, 0.8899, 0.5471], ["H", "2a", 0.5104, -0.0158, 0.4507], ["Bi", "2a", 0.2644, 0.0789, 0.958], ["Ge", "2a", 0.2843, 0.5006, 0.1564], ["C", "2a", 0.0152, 0.5421, 0.617], ["C", "2a", 0.3664, 1.0033, 0.4786], ["S", "2a", 0.073, 0.5396, 0.2798], ["S", "2a", 0.0939, 0.4411, 0.9493], ["S", "2a", 0.4827, 0.2393, 0.1978], ["S", "2a", 0.4888, 0.7587, 0.1698]], "relaxed_in": "r²SCAN+rVV10", "starting_structure": "a calculated one from the Materials Project"}, "values": {"sites": {"N": {"Vzz_1e21_V_per_m2": -2.08, "asymmetry": 0.97, "isotope": "14N", "quadrupole_coupling_size_MHz": 1.03, "highest_NQR_line_MHz": 1.02}, "H1": {"Vzz_1e21_V_per_m2": 2.71, "asymmetry": 0.09, "isotope": "2H", "quadrupole_coupling_size_MHz": 0.188, "highest_NQR_line_MHz": 0.145}, "H2": {"Vzz_1e21_V_per_m2": 2.7, "asymmetry": 0.09, "isotope": "2H", "quadrupole_coupling_size_MHz": 0.187, "highest_NQR_line_MHz": 0.144}, "H3": {"Vzz_1e21_V_per_m2": 2.64, "asymmetry": 0.09, "isotope": "2H", "quadrupole_coupling_size_MHz": 0.182, "highest_NQR_line_MHz": 0.141}, "H4": {"Vzz_1e21_V_per_m2": 2.34, "asymmetry": 0.03, "isotope": "2H", "quadrupole_coupling_size_MHz": 0.162, "highest_NQR_line_MHz": 0.123}, "H5": {"Vzz_1e21_V_per_m2": 2.77, "asymmetry": 0.02, "isotope": "2H", "quadrupole_coupling_size_MHz": 0.191, "highest_NQR_line_MHz": 0.145}, "H6": {"Vzz_1e21_V_per_m2": 2.68, "asymmetry": 0.08, "isotope": "2H", "quadrupole_coupling_size_MHz": 0.186, "highest_NQR_line_MHz": 0.143}, "H7": {"Vzz_1e21_V_per_m2": 2.61, "asymmetry": 0.08, "isotope": "2H", "quadrupole_coupling_size_MHz": 0.181, "highest_NQR_line_MHz": 0.139}, "H8": {"Vzz_1e21_V_per_m2": 2.69, "asymmetry": 0.06, "isotope": "2H", "quadrupole_coupling_size_MHz": 0.186, "highest_NQR_line_MHz": 0.142}, "Bi": {"Vzz_1e21_V_per_m2": 9.9, "asymmetry": 0.91, "Vzz_axis": "at 68° to its shortest bond (to S)", "isotope": "209Bi", "quadrupole_coupling_size_MHz": 101, "highest_NQR_line_MHz": 15.6}, "Ge": {"Vzz_1e21_V_per_m2": 3.63, "asymmetry": 0.93, "isotope": "73Ge", "quadrupole_coupling_size_MHz": 17.2, "highest_NQR_line_MHz": 2.66}, "C1": {"Vzz_1e21_V_per_m2": 4.22, "asymmetry": 0.12}, "C2": {"Vzz_1e21_V_per_m2": 3.97, "asymmetry": 0.04}, "S1": {"Vzz_1e21_V_per_m2": 12.7, "asymmetry": 0.68, "isotope": "33S", "quadrupole_coupling_size_MHz": 21.2, "highest_NQR_line_MHz": 11.4}, "S2": {"Vzz_1e21_V_per_m2": -11.1, "asymmetry": 0.63, "isotope": "33S", "quadrupole_coupling_size_MHz": 18.6, "highest_NQR_line_MHz": 9.9}, "S3": {"Vzz_1e21_V_per_m2": 10.8, "asymmetry": 0.65, "isotope": "33S", "quadrupole_coupling_size_MHz": 18.1, "highest_NQR_line_MHz": 9.68}, "S4": {"Vzz_1e21_V_per_m2": -10.2, "asymmetry": 0.98, "isotope": "33S", "quadrupole_coupling_size_MHz": 17.1, "highest_NQR_line_MHz": 9.82}}}, "ground_state": {"method": "r²SCAN+rVV10", "program": "dft", "energy_above_hull_meV_per_atom": 24, "magnetic_order": "none"}, "notes_on_the_results": {"notes": ["By Löwdin's projections, Bi's p orbital along the axis of Vzz holds 0.68 electrons, and the two across it 0.71 each on average. These counts move charge from anions to cations, so they compare only between sites with like neighbours, and to about 0.03 electron. In our tests an imbalance of under 0.2 electron followed the gradient poorly.", "Where the asymmetry is near 1, Vzz's sign and axis say little."]}, "run_times": {"this_property": ["r²SCAN+rVV10 single point with electric field gradients (34 atoms, 90 k-points, 800 eV cutoff): 45 s on 16 vCPUs (AMD EPYC).", "r²SCAN+rVV10 single point (34 atoms, 90 k-points): 28 s on 16 vCPUs (AMD EPYC).", "Together these used 19 vCPU-minutes."]}}